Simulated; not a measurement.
{"formula": "Cs2NaErCl6", "space_group": "Fm-3m", "property": "band gap under pressure", "method": {"name": "r²SCAN+rVV10, from cells of slightly less and more volume with the shape and atoms relaxed, at 0 K", "program": "our DFT code", "known_error": "In our tests of r²SCAN on nine mostly stiff crystals without moments, the gap's dE/d ln V was on average 1.0 eV from the measured one and its dE/dP 7 meV per GPa, though a soft crystal's error per GPa can be many times that; none of those tests used our PAW files with 4f in the core."}, "notes": ["With 4f held in the core, the band edges are those of the other electrons, and the real crystal may have a 4f level between them.", "The remaining notes are on the crystal's structure and ground state.", "Er is calculated as trivalent, with its 4f electrons held in the core, so their moment and levels are left out. Its PAW file is pslibrary's, regenerated with an added f projector that was set by agreement with VASP.", "The gap in r²SCAN+rVV10 is usually too narrow, but the 4f levels that are left out, above all Pr's and Tb's, can really lie inside a wide gap, and make the real one narrower still."], "caution": "Some of these results are doubtful; see the notes after them.", "structure": {"cell": {"a": 10.59}, "sites": [["Cs", "8c", 0.25, 0.25, 0.25], ["Na", "4a", 0, 0, 0], ["Er", "4b", 0.5, 0.5, 0.5], ["Cl", "24e", 0.2555, 0, 0]], "relaxed_in": "r²SCAN+rVV10", "starting_structure": "a calculated one from the Materials Project"}, "values": {"gap_slope_with_pressure_meV_per_GPa": -20.0, "gap_slope_with_log_volume_eV": 0.5, "least_direct_gap_slope_with_log_volume_eV": 0.5, "hydrostatic_bulk_modulus_GPa": 25.1}, "ground_state": {"method": "r²SCAN+rVV10", "program": "our DFT code", "energy_above_hull_meV_per_atom": 0, "band_gap_eV": 5.82, "magnetic_order_without_4f_moments": "none"}, "notes_on_the_results": {"notes": ["With 2% less and more volume (steps of 0.02 in ln V), and the shape and atoms relaxed, the pressure changes by +0.53 and −0.48 GPa, which is a bulk modulus of 25.1 GPa.", "The r²SCAN+rVV10 gap changes by −11 meV when squeezed and by +9 meV when stretched, so dE/d ln V is 0.50 eV and dE/dP is −20.0 meV per GPa.", "The gap stays direct, so the least direct gap has nearly the same slope.", "A slope of under 1 eV in the volume is within the method's error, so even its sign is unsure."]}, "run_times": {"this_property": ["Our DFT code, r²SCAN+rVV10 relaxation in a fixed cell, 2 runs (10 atoms, 5×5×5 k-mesh): 8 s (2 steps) and 12 s (3 steps) on 16 vCPUs (AMD EPYC).", "Our DFT code, r²SCAN+rVV10 relaxation in a fixed cell (10 atoms, 5×5×5 k-mesh, 3 steps): 16 s on 4 vCPUs (AMD EPYC).", "Our DFT code, r²SCAN+rVV10 single point with band energies, 3 runs (10 atoms, 3×3×3 k-mesh, bands at 8 k-points): 8 to 9 s each on 4 vCPUs (AMD EPYC), summing to 26 s.", "Together these used 8.1 vCPU-minutes."]}}